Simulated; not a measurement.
{"material": "amorphous SiO₂/largely crystalline HfO₂ with an oxide layer of 75% Sn and 25% Ca", "family": "dipole layers between amorphous silica and largely crystalline hafnia", "design": {"dopant": "Ca", "codopant": "Sn", "share": 75}, "added_cations_1e14_per_cm2": {"Ca": 1.81, "Sn": 5.44}, "method": "Learned potentials made this structure. NEP89 quenched the two films, and PET-MAD relaxed them, and then, with every mass set to 25 u, melted the middle of the stack at 5000 K, held it at 3200 K for 4.5 ps, cooled it to 1400 K in 9 ps and then to 100 K, and relaxed it. r²SCAN at 500 eV (PAW, Γ point, dipole correction) then relaxed it for up to 12 steps, towards 0.12 eV/Å. Atoms tagged 0 stayed where the potentials put them, and those tagged 2 moved as one body. The undoped stacks' and crystalline oxides' values were calculated beforehand in the DFT code, with the same PAW files. A threshold shift is the vacuum step of a blank, which is the same stack with a layer of HfO₂, less this stack's.", "check_against_measurements": "This method missed its check: for six elements, differences between mean shifts were 0.32 V off, where 0.25 was allowed and predicting no change gives 0.44. That supports a large change's direction, and not its size. The other quantities are unchecked. No measured shift was compared for Ca. No measured shift was compared for Sn.", "limits": "There is no silicon channel, gate metal or fixed charge, and the layer was put at the interface by hand. The potentials have no explicit long-range electrostatics. PET-MAD's energies favour large dipoles more than r²SCAN's do, so it probably exaggerates differences between layers. The slab's free faces can set its gap. The melt's height is fixed by an assumed volume for each oxide, which the added thickness mostly repeats.", "note": "This is one small glass. Its step scatters from glass to glass by 0.6 to 1.2 V, depending on the layer, so only the mean of many is a prediction. A state's shares are as the DFT code divides it among the atoms, and another division would give other shares.", "zero_of_the_shifts": "The blank only adds HfO₂ to HfO₂, which should shift nothing, yet its vacuum step lies 0.26 ± 0.05 V from that of the stack with no layer, for an unknown cause. So the zero of these shifts is unsure by about that much, and those from the blank were mostly more negative than the measured ones. This layer's mean shift is negative from the blank and positive from the stack with no layer, so the calculation doesn't show which way it moves a threshold.", "threshold_shift_of_all_cells_V": {"mean": -0.205, "standard_error": 0.081, "cells": 120, "mean_from_the_stack_with_no_layer": 0.043}, "r2SCAN": {"vacuum_step_hafnia_less_silica_eV": -3.44, "slab_gap_eV": 1.873, "highest_filled_state_shares": {"O": 0.94, "Si": 0.03, "Hf": 0.0, "Sn": 0.01, "Ca": 0.02}, "lowest_empty_state_shares": {"O": 0.57, "Si": 0.01, "Hf": 0.12, "Sn": 0.29, "Ca": 0.01}, "threshold_shift_V": 2.524, "largest_force_left_eV_per_angstrom": 0.118, "dopants": {"Ca": {"effective_coordination_number": 4.63, "oxygen_bond_angstrom": 2.245, "share_of_its_oxygens_on_Si": 0.45, "share_of_its_oxygens_on_Hf": 0.64}, "Sn": {"effective_coordination_number": 5.06, "oxygen_bond_angstrom": 2.028, "share_of_its_oxygens_on_Si": 0.33, "share_of_its_oxygens_on_Hf": 0.59}}, "Si_O_Si_bridges": 40, "oxygens_on_one_Si": 16, "O_O_bonds": 0}, "structure_from_the_learned_potentials": {"cell_angstrom": [10.5, 10.5, 30.0], "elements": "O O O O O O O O O O Si O O Si O Si O Si Si Si O O Si O Si Si O O O O O O O O O Si Si Si Si O O O O Si Si Si Si O O O O O O Si O Si Si Si O Si Si O O O Si O O O O O O O O O Hf O O Hf O O O O Hf Hf O Hf Hf O O O O O O O Hf Hf Hf O O O Hf O O O O Hf O O O O O Hf Hf O O O O Hf O O O Hf Hf O O Hf Hf O O O Hf O Hf O O Hf Hf O Hf O Hf O O O Sn O Sn O O O O Sn O O O O Sn O Sn O Sn O Ca Ca O O", "tags": "1111110101100110011011001100011111101000000011001010110101000101010000002122121222221111211211111221122111122212122222112121221122222111112122111111111111111111111111", "positions_angstrom": [[4.483, 6.282, 11.138], [1.116, 7.492, 18.969], [9.075, 3.429, 13.645], [10.276, 10.373, 11.38], [9.782, 4.671, 11.297], [8.022, 3.035, 16.095], [4.453, 9.65, 7.143], [8.046, 1.112, 14.114], [8.537, 1.467, 6.694], [8.495, 7.035, 11.111], [5.16, 4.157, 14.555], [7.376, 3.233, 5.381], [0.946, 4.693, 7.383], [4.506, 1.975, 16.636], [5.662, 0.128, 10.974], [6.876, 3.673, 9.304], [5.668, 2.308, 6.906], [4.452, 10.049, 14.765], [3.554, 5.602, 12.257], [7.638, 4.477, 6.422], [7.445, 4.762, 10.324], [6.977, 2.117, 9.794], [7.037, 1.801, 6.166], [3.736, 7.984, 9.202], [8.472, 3.502, 17.561], [9.783, 10.07, 9.918], [4.227, 7.091, 6.795], [0.634, 2.072, 6.974], [2.06, 8.692, 7.276], [6.532, 3.43, 14.076], [4.399, 2.968, 15.378], [4.422, 4.646, 13.239], [8.271, 9.459, 10.119], [0.808, 2.915, 12.56], [0.104, 5.494, 13.554], [10.15, 5.696, 7.406], [7.922, 2.723, 14.482], [1.544, 3.213, 7.712], [5.978, 0.838, 9.553], [6.539, 0.26, 5.789], [0.088, 8.867, 9.108], [5.784, 6.479, 8.771], [7.687, 3.846, 7.92], [4.573, 2.698, 8.032], [7.654, 8.448, 11.193], [5.012, 7.243, 9.981], [0.469, 8.68, 7.526], [9.09, 5.178, 6.281], [6.12, 8.128, 10.76], [5.279, 3.87, 8.946], [1.365, 8.086, 15.14], [10.352, 9.984, 6.751], [2.362, 4.857, 11.492], [7.383, 10.094, 13.979], [9.738, 0.863, 8.881], [10.237, 4.145, 12.756], [5.798, 6.813, 7.164], [8.841, 5.616, 10.385], [4.536, 1.378, 8.988], [9.944, 0.983, 7.28], [3.575, 8.362, 7.613], [5.773, 10.454, 13.884], [6.461, 5.6, 6.335], [3.183, 2.269, 17.566], [6.073, 9.755, 7.006], [7.714, 9.296, 15.347], [9.519, 5.755, 8.9], [6.605, 8.215, 6.854], [3.15, 3.108, 7.371], [6.627, 10.364, 8.421], [1.504, 2.949, 9.3], [10.481, 7.232, 7.009], [4.724, 1.349, 22.802], [1.599, 4.731, 18.85], [1.221, 8.07, 24.191], [1.219, 9.324, 22.608], [7.918, 10.062, 18.553], [6.47, 5.486, 23.091], [4.77, 7.663, 18.771], [1.224, 6.599, 22.804], [6.47, 4.111, 24.561], [8.218, 9.326, 22.608], [9.971, 5.488, 23.091], [4.723, 2.819, 24.193], [6.604, 10.438, 20.894], [1.096, 3.638, 20.574], [10.151, 0.726, 18.384], [9.936, 5.036, 20.838], [8.221, 6.602, 22.801], [4.327, 0.451, 16.1], [6.385, 2.643, 20.332], [1.224, 4.073, 22.611], [8.255, 7.51, 19.038], [9.766, 7.102, 16.791], [1.316, 3.378, 17.185], [1.112, 8.932, 20.525], [2.87, 1.037, 19.29], [2.973, 1.671, 24.619], [2.971, 4.112, 24.57], [4.701, 5.159, 18.944], [8.298, 3.642, 20.58], [9.966, 1.673, 24.618], [2.973, 6.923, 24.619], [6.526, 5.176, 20.931], [6.413, 7.894, 20.708], [4.775, 7.076, 16.522], [1.789, 4.623, 15.752], [6.47, 9.363, 24.566], [8.222, 1.354, 22.793], [4.721, 6.601, 22.8], [2.906, 10.414, 20.994], [9.969, 0.236, 23.092], [4.742, 3.922, 20.542], [6.47, 6.92, 24.618], [9.971, 6.922, 24.617], [4.727, 9.326, 22.606], [4.718, 4.074, 22.61], [2.971, 0.237, 23.091], [2.996, 7.908, 20.613], [1.073, 2.138, 19.126], [1.22, 1.349, 22.808], [4.718, 9.033, 20.472], [4.723, 8.07, 24.191], [9.962, 10.367, 20.42], [2.971, 9.364, 24.56], [8.221, 2.82, 24.187], [6.455, 6.478, 19.234], [7.774, 4.608, 18.618], [8.221, 4.078, 22.605], [6.476, 1.67, 24.616], [8.22, 8.071, 24.192], [9.97, 4.114, 24.562], [6.473, 0.234, 23.09], [2.985, 5.191, 20.985], [10.069, 9.588, 17.204], [8.319, 8.955, 20.509], [8.298, 8.423, 17.049], [5.202, 5.434, 15.56], [1.221, 2.822, 24.195], [6.669, 7.135, 17.169], [2.972, 5.484, 23.096], [9.966, 9.364, 24.564], [2.947, 6.707, 13.292], [4.562, 8.532, 15.274], [4.132, 0.758, 11.998], [9.969, 7.927, 21.0], [2.253, 2.924, 11.087], [2.279, 0.88, 11.345], [4.188, 2.67, 11.651], [9.947, 4.13, 17.498], [7.732, 9.156, 12.696], [2.937, 6.356, 19.221], [8.476, 2.179, 18.602], [1.541, 10.085, 18.719], [4.705, 0.079, 19.08], [5.83, 2.093, 17.554], [1.57, 6.19, 14.578], [2.837, 6.927, 17.188], [1.011, 8.162, 17.061], [3.167, 2.648, 20.5], [6.568, 1.02, 19.096], [0.302, 1.713, 16.758], [0.811, 0.565, 13.011], [9.926, 6.015, 18.819], [3.304, 10.433, 13.671], [9.873, 2.577, 20.937]]}, "structure_after_r2SCAN": {"cell_angstrom": [10.5, 10.5, 30.0], "elements": "O O O O O O O O O O Si O O Si O Si O Si Si Si O O Si O Si Si O O O O O O O O O Si Si Si Si O O O O Si Si Si Si O O O O O O Si O Si Si Si O Si Si O O O Si O O O O O O O O O Hf O O Hf O O O O Hf Hf O Hf Hf O O O O O O O Hf Hf Hf O O O Hf O O O O Hf O O O O O Hf Hf O O O O Hf O O O Hf Hf O O Hf Hf O O O Hf O Hf O O Hf Hf O Hf O Hf O O O Sn O Sn O O O O Sn O O O O Sn O Sn O Sn O Ca Ca O O", "tags": "1111110101100110011011001100011111101000000011001010110101000101010000002122121222221111211211111221122111122212122222112121221122222111112122111111111111111111111111", "positions_angstrom": [[4.392, 6.222, 11.052], [1.101, 7.266, 18.77], [8.885, 3.233, 13.303], [10.14, 10.347, 11.374], [9.86, 4.633, 11.223], [7.99, 3.009, 15.812], [4.453, 9.65, 7.143], [7.927, 0.962, 14.037], [8.537, 1.467, 6.694], [8.515, 6.979, 11.109], [5.005, 3.9, 14.355], [7.376, 3.233, 5.381], [0.946, 4.693, 7.383], [4.425, 1.636, 16.287], [5.668, 0.081, 10.947], [6.876, 3.673, 9.304], [5.668, 2.308, 6.906], [4.335, 9.705, 14.536], [3.439, 5.545, 12.133], [7.638, 4.477, 6.422], [7.461, 4.731, 10.346], [6.965, 2.117, 9.809], [7.037, 1.801, 6.166], [3.736, 7.984, 9.202], [8.493, 3.345, 17.271], [9.734, 10.045, 9.883], [4.227, 7.091, 6.795], [0.634, 2.072, 6.974], [2.06, 8.692, 7.276], [6.381, 3.224, 13.854], [4.228, 2.618, 15.031], [4.329, 4.659, 13.148], [8.239, 9.368, 10.029], [0.764, 2.773, 12.556], [-0.089, 5.243, 13.657], [10.15, 5.696, 7.406], [7.792, 2.578, 14.235], [1.544, 3.213, 7.712], [5.978, 0.838, 9.553], [6.539, 0.26, 5.789], [0.088, 8.867, 9.108], [5.784, 6.479, 8.771], [7.687, 3.846, 7.92], [4.573, 2.698, 8.032], [7.647, 8.369, 11.123], [4.986, 7.213, 9.961], [0.469, 8.68, 7.526], [9.09, 5.178, 6.281], [6.089, 8.055, 10.79], [5.279, 3.87, 8.946], [1.395, 8.02, 14.986], [10.352, 9.984, 6.751], [2.287, 4.726, 11.411], [7.29, 9.96, 13.869], [9.738, 0.863, 8.881], [10.164, 3.984, 12.663], [5.798, 6.813, 7.164], [8.862, 5.573, 10.368], [4.536, 1.378, 8.988], [9.944, 0.983, 7.28], [3.575, 8.362, 7.613], [5.677, 10.263, 13.801], [6.461, 5.6, 6.335], [3.236, 2.082, 17.337], [6.073, 9.755, 7.006], [7.639, 9.131, 15.216], [9.519, 5.755, 8.9], [6.605, 8.215, 6.854], [3.15, 3.108, 7.371], [6.627, 10.364, 8.421], [1.504, 2.949, 9.3], [10.481, 7.232, 7.009], [4.738, 1.154, 22.505], [1.638, 4.511, 18.58], [1.236, 7.875, 23.895], [1.233, 9.129, 22.312], [7.89, 9.848, 18.289], [6.485, 5.29, 22.794], [4.871, 7.507, 18.513], [1.238, 6.403, 22.507], [6.484, 3.916, 24.265], [8.232, 9.131, 22.312], [9.986, 5.292, 22.794], [4.738, 2.623, 23.896], [6.613, 10.269, 20.6], [1.117, 3.417, 20.279], [10.136, 0.581, 18.056], [9.949, 4.827, 20.535], [8.235, 6.406, 22.504], [4.025, 0.114, 15.855], [6.357, 2.456, 19.925], [1.239, 3.878, 22.315], [8.31, 7.307, 18.789], [9.867, 6.945, 16.532], [1.388, 3.194, 16.892], [1.115, 8.727, 20.251], [2.87, 0.82, 18.996], [2.988, 1.476, 24.322], [2.985, 3.917, 24.273], [4.706, 5.002, 18.676], [8.314, 3.451, 20.284], [9.981, 1.477, 24.322], [2.988, 6.727, 24.322], [6.537, 4.959, 20.652], [6.462, 7.703, 20.467], [4.804, 6.78, 16.311], [1.852, 4.537, 15.571], [6.485, 9.167, 24.27], [8.236, 1.159, 22.496], [4.736, 6.406, 22.503], [2.882, 10.214, 20.699], [9.983, 0.041, 22.795], [4.748, 3.728, 20.243], [6.484, 6.724, 24.321], [9.986, 6.727, 24.32], [4.742, 9.13, 22.31], [4.733, 3.878, 22.314], [2.985, 0.041, 22.794], [3.039, 7.709, 20.334], [1.093, 1.896, 18.855], [1.235, 1.154, 22.512], [4.764, 8.828, 20.171], [4.737, 7.875, 23.894], [10.018, 10.169, 20.082], [2.986, 9.168, 24.263], [8.236, 2.625, 23.891], [6.51, 6.297, 18.973], [7.822, 4.435, 18.355], [8.236, 3.883, 22.309], [6.49, 1.474, 24.319], [8.235, 7.875, 23.896], [9.984, 3.918, 24.266], [6.488, 0.038, 22.794], [2.986, 4.99, 20.705], [10.032, 9.418, 16.969], [8.334, 8.78, 20.22], [8.325, 8.188, 16.79], [5.109, 5.032, 15.526], [1.236, 2.627, 23.899], [6.722, 6.855, 16.911], [2.987, 5.289, 22.799], [9.981, 9.168, 24.267], [2.749, 6.66, 13.097], [4.57, 8.196, 15.03], [4.01, 0.53, 11.824], [9.972, 7.77, 20.79], [2.191, 2.788, 11.084], [2.19, 0.714, 11.12], [3.996, 2.456, 11.949], [10.001, 3.886, 17.258], [7.721, 9.057, 12.617], [2.933, 6.164, 18.968], [8.461, 1.979, 18.256], [1.603, 9.81, 18.346], [4.707, -0.114, 18.803], [5.846, 1.669, 17.056], [1.443, 6.107, 14.42], [2.865, 6.81, 17.014], [1.085, 8.108, 16.905], [3.185, 2.443, 20.209], [6.552, 0.812, 18.731], [0.378, 1.51, 16.454], [0.837, 0.36, 12.925], [9.963, 5.792, 18.488], [3.219, 10.012, 13.399], [9.873, 2.367, 20.616]]}, "run_times": ["melt and quench of 2 cells with the learned potential PET-MAD, 64 runs (166 atoms): 2,030 to 5,473 s each on 4 vCPUs (AMD EPYC, Intel Xeon).", "r²SCAN relaxation, 126 runs (166 atoms): 122 to 878 s each on 16 vCPUs (AMD EPYC, Intel Xeon).", "HSE06 single point, 4 runs (166 atoms): 543 to 712 s each on 16 vCPUs (AMD EPYC, Intel Xeon)."]}